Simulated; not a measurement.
{"formula": "HgCl", "space_group": "I4/mmm", "property": "the optical frequencies, with the atoms that move in each", "method": {"name": "lattice dynamics at Γ, starting from the crystal as relaxed in vdW-DF-cx", "program": "VASP 6.6.1", "run_in": "vdW-DF-cx", "as_run": ["VASP calculated the vibrations at Γ from displacements in vdW-DF-cx, for the relaxed crystal."], "in_general": "The harmonic frequencies at the zone centre of the primitive cell are calculated in the ground state's own method and magnetic order, for a metal or an insulator. They leave out the longitudinal shift, anharmonicity and the rest of the zone, so they can't show that a crystal is stable. Against 15 or more crystals' measurements, r²SCAN's and HSE06's highest frequency was typically 2 or 3% off, more if soft. Our DFT code gives the force constants, or VASP the forces on displaced atoms, from which our own scripts take them. The scripts impose the crystal's symmetry and the acoustic sum rule, and find the modes."}, "notes": ["VASP calculated the vibrations at Γ from displacements in vdW-DF-cx, for the relaxed crystal."], "structure": {"cell": {"a": 4.439, "c": 10.987}, "sites": [["Hg", "4e", 0, 0, 0.1169], ["Cl", "4e", 0, 0, 0.3399]], "relaxed_in": "vdW-DF-cx", "starting_structure": "a measured one from the Crystallography Open Database"}, "values": {"lowest_optical_vibration_at_Γ_in_cm⁻¹": 40, "highest_vibration_at_Γ_without_the_longitudinal_shift_in_cm⁻¹": 262}, "notes_on_the_results": {"notes": ["Optical vibrations at Γ in cm⁻¹, each with the element that has the largest share of its kinetic energy: 40 (×2, 99% Hg), 72 (×2, 85% Cl), 134 (×2, 99% Cl), 155 (70% Hg), 222 (85% Cl), 262 (70% Cl). In a polar crystal these are the transverse frequencies.", "Each element's frequency in cm⁻¹, if one of its atoms moved in every primitive cell, all in step, with the other atoms held, as a root mean square over sites and directions: Hg 91 and Cl 154. The root mean square of all the frequencies at Γ, with the three acoustic ones as zero, is 126 cm⁻¹."]}, "run_times": {"this_calculation": ["VASP, vdW-DF-cx forces in one displaced cell for Γ phonons, 6 runs (4 atoms, 75 k-points): 28 to 45 s each on 16 vCPUs, summing to 3.4 min."]}}